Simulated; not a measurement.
{"formula": "Ca2SiB2O7", "space_group": "P-42_1m", "property": "point defect", "of": {"defect": "Si vacancy"}, "method": {"name": "r²SCAN supercell at one k-point, searched from several starting structures in PBEsol, corrected for its size, and set against HSE06's band edges", "program": "VASP 6.6.1, with our DFT code for the band edges and the permittivity, and pydefect 0.10.1 for the correction"}, "notes": ["Charges from +2 to −4 were calculated, in a supercell of 96 atoms whose images lie 10.0 Å apart. There, at one mean-value k-point, away from Γ, VASP relaxed 52 defect structures with PBEsol, and then, with r²SCAN, the best at each charge that the defect held. A relaxation stops, often at its first step in the second functional, once it is predicted to gain under 4 meV more in the first or 8 meV in the second, and that gain is counted. One that runs out of steps may have up to 50 meV left. The size correction (after Kumagai and Oba) uses a static permittivity of 7.6 to 9.4 by axis.", "At a charge of −2 or above, the vacancy's holes can bond the anions around it in many ways. So further starting structures brought those anions together, or moved one towards the empty site. The most promising new structures, if any, were also relaxed in r²SCAN, and count where it finds them clearly lower. A still lower one isn't ruled out.", "The remaining notes are on the crystal's structure and ground state.", "The gap in r²SCAN is typically 20 to 30% too narrow, by our tests."], "caution": "Some of these results are doubtful; see the notes after them.", "structure": {"cell": {"a": 7.103, "c": 4.806}, "sites": [["Ca", "4e", 0.1604, 0.6604, 0.4895], ["Si", "2a", 0, 0, 0], ["B", "4e", 0.3671, 0.8671, 0.0381], ["O", "2c", 0, 0.5, 0.8413], ["O", "4e", 0.3559, 0.8559, 0.7513], ["O", "8f", 0.0788, 0.1763, 0.813]], "relaxed_in": "r²SCAN", "starting_structure": "a measured one from the Crystallography Open Database"}, "values": {"host_band_gap_eV": 7.72, "stable_charges": [2, 1, 0, -1, -2, -3, -4], "further_charges_may_be_stable": true, "transition_levels": [{"charges": "+2/+1", "above_valence_band_eV": 1.29, "below_conduction_band_eV": 6.43}, {"charges": "+1/0", "above_valence_band_eV": 1.93, "below_conduction_band_eV": 5.79}, {"charges": "0/-1", "above_valence_band_eV": 2.43, "below_conduction_band_eV": 5.29}, {"charges": "-1/-2", "above_valence_band_eV": 2.69, "below_conduction_band_eV": 5.03}, {"charges": "-2/-3", "above_valence_band_eV": 3.83, "below_conduction_band_eV": 3.89}, {"charges": "-3/-4", "above_valence_band_eV": 3.99, "below_conduction_band_eV": 3.74}], "formation_energy_with_fermi_level_at_valence_band_top_eV": {"+2": 2.62, "+1": 3.91, "0": 5.84, "-1": 8.27, "-2": 10.96, "-3": 14.79, "-4": 18.78}, "formation_energy_with_fermi_level_in_mid_gap_eV": 3.21, "growth_for_these_energies": {"favours_the_defect": "most", "chemical_potentials_from_elements_at_0_K_eV": {"Si": -7.15}, "in_equilibrium_with": ["O₂ gas at 1000 K and 1 bar", "solid Ca₂B₂O₅ from the Materials Project"]}, "opposite_growth": {"chemical_potentials_from_elements_at_0_K_eV": {"Si": -0.47}, "in_equilibrium_with": ["solid CaSiO₃ from the Materials Project", "solid B₆O from the Materials Project", "solid CaSi₂B₂O₈ from the Materials Project"], "adds_to_formation_energy_eV": 6.67}, "unpaired_electrons": {"+2": 0, "+1": 1, "0": 2, "-1": 1, "-2": 0, "-3": 1, "-4": 0}, "capture_of_a_carrier": {"charge_before": -2, "captures": "electron", "zero_phonon_line_eV": 3.89, "relaxation_energy_eV": 4.22, "mean_phonon_energy_meV": 80, "huang_rhys_factor": 52.6, "classical_barrier_to_nonradiative_capture_eV": 0.01, "emission_peak_if_radiative_eV": null, "emission_width_at_300_K_eV": null}}, "ground_state": {"method": "r²SCAN", "program": "our DFT code", "energy_above_hull_meV_per_atom": 0, "magnetic_order": "none"}, "notes_on_the_results": {"notes": ["Aligned by the mean electrostatic potential, HSE06's valence-band top lies 0.83 eV below r²SCAN's, and its conduction-band bottom 0.28 eV above r²SCAN's, whose gap is 6.62 eV with the supercell's settings. Unless it is said below, a deep level stays put while those edges move, so its depth changes by that edge's shift.", "At a charge of −4, its 4 nearest O (at first 1.64 Å away) move about 0.15 Å outwards. At a charge of −3, with one unpaired electron and 87% of the atoms' spin on two O, its 4 nearest O (at first 1.64 Å away) move about 0.1 Å outwards. At a charge of −2, its 4 nearest O (at first 1.64 Å away) move by up to 0.2 Å outwards and 0.3 Å inwards, and two O have formed a bond of 1.48 Å. At a charge of −1, with one unpaired electron and 79% of the atoms' spin on two O, its 4 nearest O (at first 1.64 Å away) move by up to 0.2 Å outwards and 0.3 Å inwards, and two O have formed a bond of 1.35 Å. At a charge of 0, with two unpaired electrons and 77% of the atoms' spin on two O, one O atom nearby moves 1.4 Å, into the empty site, and then has 1 O at 1.27 Å.", "At a charge of −2 the defect can capture an electron from the conduction-band bottom, which frees 3.89 eV. The atoms then move, by 5.2 amu^½ Å in mass-weighted distance, and give 4.22 eV to phonons, which is more than that, so it gives off no light. Of that relaxation, 0.36 eV is the correction for the cell's size, mostly for the ions' polarisation beyond it. The motion and its forces are only those within the cell. By the forces that set off that motion, the phonons' mean energy is 80 meV, and so the Huang–Rhys factor is 53. The two states' parabolas cross 0.01 eV up, which is the classical barrier to capture without light. Any error in HSE06's gap passes into these energies. Stiff modes rule the phonons' mean energy, so the Huang–Rhys factor is a lower bound. In our tests in GaN, this method's emission peaks were 0.15 to 0.9 eV too low.", "With the Fermi level at the conduction-band bottom, B on Si's site and a distant vacancy of B together cost 1.8 eV less, so there this vacancy may turn into such a pair.", "O₂ is taken as no richer than at 1000 K and 1 bar, and all else is at 0 K. With the Fermi level less than 3.03 eV below the conduction-band bottom its energy is below zero, so it would form until it had pushed the Fermi level back.", "The size correction reaches 4.5 eV, so the energy at a charge of −3 and −4 is less sure. The charge −3 is stable by only 0.08 eV, which is within this method's error, so it may not be stable at all. Its structure at a charge of +2 and +1 isn't described here, and may differ by bonds that are broken or made. Each charge's spin was chosen at a k-point that splits degenerate levels, and in PBEsol unless another came close there, so a higher one may be the true one. Only the nearest neighbours are listed, so longer bonds may be left out. HSE06 often makes so wide a gap too narrow, by a few tenths of an eV or, in the widest, by over 2 eV, so levels may lie further from one edge or both than is given, and one just inside the true gap may be missed. The edges' error also passes into the formation energies of charged states, and of those with a shallow or localised carrier."], "on_the_method": {"known_error": "This sort of defect wasn't checked systematically, but donors' levels deeper than 0.1 eV were 0.4 eV from measured ones on average, and anion vacancies' 0.6 eV; formation energies were 0.5 eV off for Schottky and Frenkel pairs, nearly all in halides, and a like calculation of neutral oxygen vacancies was 0.8 eV off."}}, "run_times": {"this_property": ["Our DFT code, r²SCAN single point (24 atoms, 48 k-points): 16 s on 4 vCPUs (Intel Xeon).", "Our DFT code, HSE06 single point with band energies (24 atoms, 36 k-points, bands at 1 k-point): 24 s on 16 vCPUs (AMD EPYC).", "Our DFT code, r²SCAN single point with band energies (24 atoms, 108 k-points, bands at 4 k-points): 21 s on 4 vCPUs (Intel Xeon).", "Our DFT code, r²SCAN DFPT Γ-point phonons, permittivity and Born charges with their ground state (24 atoms, 48 k-points, further k-points of its own for the field's response): 52 s on 16 vCPUs (AMD EPYC).", "pydefect, finite-size charge corrections, 46 runs: 2 to 4 s each on 4 vCPUs, summing to 1.7 min.", "Its runs, timed or not, include those on the perfect crystal, and any on an element, but not those behind its hull of competing phases."]}}